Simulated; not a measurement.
{"property": "XPS core-level shifts at a defect", "host": "monoclinic HfO₂", "formula": "HfO2", "space_group": "P2_1/c", "defect": "Al on a site of Hf next to Sr on a site of Hf", "symbol": "Al_Hf–Sr_Hf(-3)", "charge": -3, "series": ["Core-level shifts of Al in monoclinic HfO₂", "Core-level shifts of Sr in monoclinic HfO₂", "Core-level shifts of the host's atoms around a guest on a site of Hf next to Sr on a site of Hf in monoclinic HfO₂"], "method": "Every value is calculated by DFT, and not measured, in the plane-wave PAW program VASP 6.6.1. The cell has 144 sites, on a lattice from r²SCAN in our DFT code, with one mean-value k-point, a cutoff of 410 eV and the PAW files Al_GW, Hf_sv_GW, O and Sr_sv. The start is the lowest state of this charge in an earlier search of many sites, shapes and spins, in r²SCAN and HSE06. Its relaxation is in the meta-GGA r²SCAN, as a closed shell. That state's bonds, charges and core levels are used to choose at most three atoms, within 5.5 Å of the defect. On that structure, r²SCAN, the screened hybrid HSE06 and the GGA PBEsol give each one's binding energy as the difference of two total energies (ΔSCF), without and with a whole core hole. Its electron leaves the cell, the valence electrons relax, and the atoms and the other core electrons are held. The hole has no spin, and there is no spin–orbit coupling. Such an energy holds a constant of the PAW file, so only its shift is given, from a reference in the same supercell. Our own code aligns each cell with the perfect one by its far atoms' core levels, and takes out the potential of a charged defect's images, as Kumagai and Oba's point charges (Phys. Rev. B 89, 195205) in the crystal's calculated static permittivity. Bader charges are from critic2, with the smooth valence density summed in the whole density's basins, so they can differ from all-electron ones. The warm-ups start from neutral atoms' density, which in a charged cell draws a harmless warning from VASP's mixer (BRMIX).", "definitions": "A positive shift is to a higher binding energy. It's that between two peaks of one sample, with one Fermi level, in the limit of few defects. A defect that moves the Fermi level also moves all the peaks together, which isn't counted. A charged defect's own potential is counted, with no screening by free carriers or by a nearby defect of the other sign. The initial-state part is from the Kohn–Sham core level in the ground state, and the screening part is the rest, which is negative where the electrons screen the hole better than at the reference. The final state is the one that an SCF with a closed shell reached, and there are no satellites, widths or intensities. Few atoms lie beside a dilute defect, so a shift doesn't show that its peak could be seen. A small v is a vacancy.", "lab_check": "This method missed its lab check, whose mark was a mean miss of 25%. On 36 shifts of a host's atom with one or two known bonds changed, r²SCAN's mean miss was 0.63 eV, or 56% of the measured shifts' mean size (59% in HSE06 and 52% in PBEsol). Of the 34 that were measured at 0.3 eV or more, it gave 33 the right sign and 1 almost no shift, but it gave the smaller shift of Si–H in silicon the wrong sign. All are lines of O, C, Si, Ge or As, so no metal's line was checked, and none was measured at a lone defect in a bulk crystal. They are of the same bond at a surface, at an interface or in a film, where its strain, screening and charge differ. Our shift was too large in 13 of the 14 where our defect was charged (mostly O–H), and too small in 15 of the 22 where it was neutral. On 6 shifts between two forms of a guest, mostly in heavily doped or implanted samples, r²SCAN's mean miss was 2.55 eV (89%), with every sign right. Most of that miss is from two shifts in SiO₂ between forms of opposite charge, which it made about 2.5 times too large.", "known_error": "In our tests in r²SCAN, a cell about twice as large moved 35 shifts at 16 charged defects by a mean 0.02 eV (1.5% of their mean size) and at most 0.08, and 12 shifts at 6 neutral ones by a mean 0.04 eV (6%) and at most 0.15, at a deep defect in silicon. A cutoff of 600 eV with harder PAW files for the light elements moved 20 shifts by a mean 0.01 eV (0.7%). Like atoms' core levels in the perfect cells differ by up to 0.04 eV, and mostly by under 0.01, so a shift of under 0.1 eV means little. Searching 61 defects again, with three times the random moves, found a lower state at 7 of their 183 stable charges (4%).", "notes": ["In our tests on a few gas molecules, the frozen core of this PAW file for Al put two Al 2p shifts a mean 0.15 eV (12%) off all-electron ΔSCF's in PySCF."], "lines": [{"line": "Al 2p", "atom": "Al1", "which": "the defect's own Al", "neighbours_in_r²SCAN": "6 O at 1.80 to 2.22 Å", "Bader_charge_in_r²SCAN_e": 2.51, "against": "the line of Al_Hf(-1) in the same crystal", "shift_eV": {"r²SCAN": -0.74, "HSE06": -0.76, "PBEsol": -0.71}, "agreement_between_methods": "The three methods agree on the sign. They span 0.05 eV, or 7% of their mean size.", "parts_in_r²SCAN_eV": {"initial_state": -0.77, "screening": 0.03}, "alignment_and_images_included_in_r²SCAN_eV": -0.38, "reference_sites_in_r²SCAN": [{"neighbours": "6 O at 1.85 to 2.12 Å", "Bader_charge_e": 2.52}]}, {"line": "Sr 3d", "atom": "Sr2", "which": "the defect's own Sr", "neighbours_in_r²SCAN": "7 O at 2.29 to 2.56 Å", "Bader_charge_in_r²SCAN_e": 1.58, "against": "the line of Sr_Hf(-2) in the same crystal", "shift_eV": {"r²SCAN": 0.15, "HSE06": 0.16, "PBEsol": 0.14}, "agreement_between_methods": "The three methods agree on the sign. They span 0.02 eV, or 13% of their mean size.", "parts_in_r²SCAN_eV": {"initial_state": 0.13, "screening": 0.02}, "alignment_and_images_included_in_r²SCAN_eV": -0.24, "reference_sites_in_r²SCAN": [{"neighbours": "7 O at 2.27 to 2.46 Å", "Bader_charge_e": 1.57}]}, {"line": "O 1s", "atom": "O3", "which": "the O whose bonds the defect changes most, or one of several such, which is on or near a site of its own, 1.8 Å from the nearest part of the defect", "neighbours_in_r²SCAN": "1 Al at 1.80 Å, 1 Hf at 2.01 Å and 1 Sr at 2.37 Å", "Bader_charge_in_r²SCAN_e": -1.44, "against": "the line of O on the same kind of site in the perfect crystal", "shift_eV": {"r²SCAN": -1.47, "HSE06": -1.53, "PBEsol": -1.43}, "shift_from_the_mean_line_of_all_its_sites_eV": {"r²SCAN": -1.72, "HSE06": -1.79, "PBEsol": -1.66}, "agreement_between_methods": "The three methods agree on the sign. They span 0.10 eV, or 7% of their mean size.", "parts_in_r²SCAN_eV": {"initial_state": -1.67, "screening": 0.2}, "alignment_and_images_included_in_r²SCAN_eV": -0.66, "reference_sites_in_r²SCAN": [{"share": 0.5, "neighbours": "4 Hf at 2.14 to 2.25 Å", "Bader_charge_e": -1.35, "shift_from_the_mean_eV": 0.24}, {"is_this_atom's": true, "share": 0.5, "neighbours": "3 Hf at 2.04 to 2.14 Å", "Bader_charge_e": -1.29, "shift_from_the_mean_eV": -0.24}]}], "structure_in_r²SCAN": {"shape": "One Al lies on a 7-fold site of Hf, with 6 O at 1.80 to 2.22 Å. One Sr lies on a 7-fold site of Hf, with 7 O at 2.29 to 2.56 Å. Those two atoms are 3.71 Å apart.", "largest_force_eV_per_Å": 0.03, "triplet_above_the_closed_shell_at_this_structure_and_k_point_eV": 4.5, "nearest_and_most_shifted_atoms": {"columns": "atom, x, y and z (Å from the defect's middle), Bader charge (e), and initial-state shift (eV; Al 2p, Hf 4f, O 1s and Sr 3d) from its own site in the perfect crystal, or for one of the defect's own atoms from its reference", "rows": ["Al1 -1.300 -1.295 0.265 +2.51 -0.77", "Sr2 1.300 1.295 -0.265 +1.58 +0.13", "O3 -0.692 0.095 -0.709 -1.44 -1.67", "O4 0.285 -2.235 0.412 -1.41 -0.73", "O5 -0.659 -0.490 1.932 -1.39 -0.66", "O6 -2.423 -2.631 1.274 -1.42 -0.51", "O7 -2.071 -2.421 -1.252 -1.43 -0.75", "O8 -2.975 -0.050 1.029 -1.41 -0.86", "O9 0.283 3.224 0.420 -1.28 -1.22", "O10 2.280 -0.168 1.245 -1.35 -0.94", "O11 0.610 2.150 -2.390 -1.29 -1.11", "O12 2.704 -0.215 -1.595 -1.34 -0.79", "O13 2.689 2.597 1.415 -1.35 -0.92", "O14 3.141 2.648 -1.418 -1.35 -0.97", "O15 -2.905 0.147 -1.821 -1.29 -1.51", "Hf16 1.065 -1.552 2.278 +2.63 -0.62", "Hf17 -1.041 0.955 -2.493 +2.61 -1.00"]}, "references": {"Al_Hf(-1)": "One Al lies on a 7-fold site of Hf, with 6 O at 1.85 to 2.12 Å.", "Sr_Hf(-2)": "One Sr lies on a 7-fold site of Hf, with 7 O at 2.27 to 2.46 Å."}, "primitive_cell_Å": ["5.1136 0.0000 -0.0068", "0.0000 5.1816 0.0000", "-0.8647 0.0000 5.2237"], "supercell_matrix": [[-1, 2, -1], [1, 2, 1], [2, -1, -1]], "nearest_image_Å": 12.4}, "run_times": ["r²SCAN relaxation in VASP, with core levels and a triplet's single point, 3 runs (144 atoms): 535 to 1,126 s each on 16 vCPUs (AMD EPYC).", "r²SCAN relaxation of the perfect cell in VASP, with core levels and Bader charges (144 atoms): 341 s on 16 vCPUs (AMD EPYC).", "r²SCAN single point in VASP, and its Bader charges in critic2, 4 runs (144 atoms): 180 to 277 s each on 16 vCPUs (AMD EPYC, Intel Xeon).", "r²SCAN single points without a core hole and with each, in VASP, from a semilocal warm-up, 4 runs (144 atoms): 285 to 899 s each on 16 vCPUs (AMD EPYC, Intel Xeon).", "HSE06 single point without a core hole, in VASP, from a semilocal warm-up, 4 runs (144 atoms): 1,096 to 1,633 s each on 16 vCPUs (AMD EPYC, Intel Xeon).", "HSE06 single point with a core hole, in VASP, from a semilocal warm-up, 7 runs (144 atoms): 1,254 to 2,226 s each on 16 vCPUs (AMD EPYC, Intel Xeon).", "PBEsol single points without a core hole and with each, in VASP, from a semilocal warm-up, 4 runs (144 atoms): 265 to 549 s each on 16 vCPUs (AMD EPYC).", "PBEsol single point without a core hole, in VASP, from a semilocal warm-up (144 atoms): 222 s on 16 vCPUs (AMD EPYC)."]}